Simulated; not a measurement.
{"formula": "Sr3As4S9", "space_group": "Pna2_1", "property": "refractive index and optical absorption", "method": {"name": "r²SCAN by independent particles, moved to HSE06's gap, without excitons, local fields, phonons or spin–orbit coupling", "program": "dft", "known_error": "In our tests on 54 crystals with direct gaps over 1.2 eV, it missed the refractive index measured below the gap by 3% on average, while Abbe numbers were about a quarter too high, and absorption near the edge was often only half the measured."}, "notes": ["Local fields, which are strong in a molecule or a molecular ion, would lower the index most along its bonds, and can halve the birefringence.", "The onsets share the error of HSE06's gap. In our tests on 150 semiconductors to which it gave 1 to 4 eV, HSE06 missed the measured gap by 0.3 eV on average, and was up to about 1 eV too narrow in ionic ones.", "The remaining notes are on the crystal's structure and ground state.", "The gap in r²SCAN is typically 20 to 30% too narrow, by our tests."], "values": {"refractive_index_at_long_wavelengths": 2.59, "electronic_permittivity": 6.71, "refractive_index_at_589_nm": 2.9, "refractive_index_at_589_nm_by_polarisation": {"along a": 2.9, "along b": 2.83, "along c": 2.97}, "birefringence_at_long_wavelengths": 0.044, "birefringence_at_589_nm": 0.148, "abbe_number": null, "onset_of_direct_absorption_at_1_per_μm_eV": 2.49, "onset_above_band_gap_eV": 0.37, "onset_of_direct_absorption_at_10_per_μm_eV": 2.59, "direct_absorption_at_589_nm_per_μm": 0, "efficiency_of_an_ideal_solar_cell_0.5_μm_thick_by_direct_absorption_percent": 10.7}, "structure": {"cell": {"a": 15.735, "b": 24.022, "c": 4.174}, "sites": [["Sr", "4a", 0.0562, 0.2302, 0], ["Sr", "4a", 0.1275, 0.0479, 0.0187], ["Sr", "4a", 0.1729, 0.6748, 0.5047], ["As", "4a", 0.0334, 0.3812, 0.4273], ["As", "4a", 0.0917, 0.8939, 0.9057], ["As", "4a", 0.1528, 0.5215, 0.9249], ["As", "4a", 0.2387, 0.3227, 0.4261], ["S", "4a", 0.0431, 0.1363, 0.4814], ["S", "4a", 0.0391, 0.7014, -0.0018], ["S", "4a", 0.0504, 0.5757, 0.5653], ["S", "4a", 0.0656, 0.9606, 0.5505], ["S", "4a", 0.1346, 0.3474, 0.0601], ["S", "4a", 0.1466, 0.8172, 0.5839], ["S", "4a", 0.2064, 0.2316, 0.4857], ["S", "4a", 0.2166, 0.4738, 0.5551], ["S", "4a", 0.2461, 0.5942, 0.0016]], "relaxed_in": "r²SCAN", "starting_structure": "a guess, made by putting other elements into another crystal's structure, and relaxing or resizing it with learned potentials"}, "ground_state": {"method": "r²SCAN", "program": "dft", "energy_above_hull_meV_per_atom": 5, "magnetic_order": "none"}, "notes_on_the_results": {"notes": ["Every transition is moved up by 0.49 eV, which makes the least direct gap 2.45 eV, as in HSE06. The band gap in HSE06 is 2.12 eV, and without phonons nothing is absorbed between the two.", "The transition across r²SCAN's least direct gap, at Γ, is forbidden or nearly so: its Kane energy 2|p|²/m is under 0.01 eV. The first transition at that point whose mean Kane energy is 1 eV or more lies 0.88 eV higher.", "The polarisations' onsets lie close together: their spread, from where one reaches 1 per μm to where all do, is 0.05 eV.", "Up to 9 eV, the mean ε₂, smoothed by 0.1 eV, has peaks of 4.3 at 2.7 eV, 7.0 at 4.2 eV and 7.8 at 7.3 eV.", "The mean index rises by 0.6752 from 656 to 486 nm, for an Abbe number of 2.8, which doesn't count, since the crystal absorbs at or near those wavelengths.", "Sunlight (AM1.5G) offers 12.1 mA/cm² above the band gap of 2.12 eV, of which a film 500 nm thick on a mirror, with no reflection at its front, absorbs 6.4 by direct transitions. With only the radiative loss of a perfect absorber with that gap, a film's efficiency would be 10.7%. With so indirect a gap a real film also absorbs with a phonon's help, as silicon does, and could be far more efficient."]}, "run_times": {"this_property": ["HSE06 single point with band energies (64 atoms, 4 k-points, bands at 3 k-points): 2.9 min on 32 vCPUs (Intel Xeon).", "r²SCAN single point with independent-particle optics (64 atoms, 12 k-points, 6-point k-mesh for the optics, 634 bands, k·p interpolation between the k-points): 6.6 min on 16 vCPUs (Intel Xeon).", "r²SCAN single point with independent-particle optics (64 atoms, 12 k-points, 1 k-point for the optics, 169 empty bands): 2.5 min on 16 vCPUs (Intel Xeon).", "Together these used 3.9 vCPU-hours."]}}